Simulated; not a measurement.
{"material": "amorphous Ti₀.₈Si₀.₂O₂ on monolayer MoS₂", "family": "amorphous insulators on monolayer channels", "design": {"channel": "MoS2", "host": "Ti", "guest": "Si", "share": 0.2, "nitrogen": 0}, "what": "one cell of amorphous Ti₀.₈Si₀.₂O₂", "formula": "Ti28O70Si7", "method": "Quenched from the melt with the learned potential PET-MAD, which also gave the vibrations, and relaxed with its cell in r²SCAN (our DFT code). The gap with vibrations is from one snapshot, so its difference from the gap at rest is noisy. A gap is at Γ. It passes over one filled level for every 20 anions, and up to as many empty ones that are spread over fewer than ten atoms. The number of empty levels that are passed over is 2 in r²SCAN, 1 in HSE06, and in dielectric-dependent PBE0 1 at rest and 2 in the snapshot. So those four gaps may not all end on the same level. With 1 empty level passed over in each, and the same filled ones, the gaps would be 3.63, 4.87, 6.08 and 5.88 eV. Our DFT code is version 0.2.0, and VASP is version 6.6.1, in our patched build r10. PET-MAD gives forces in two ways, as the gradient of its energy and by a quicker direct prediction, which needn't agree with it. This cell was quenched with the gradient, and the glasses in the method's own check against measurements with the direct forces. The optical permittivity is from r²SCAN in VASP.", "check_against_measurements": {"summary": "This method failed its check, against 20 barriers for holes by photoemission on MoS₂ and WS₂ of one or more layers. A change of insulator was 1.31 eV off (root mean square), where 0.5 was allowed and predicting no change gives 1.28. The values were 1.0 eV off, and the worst, one each of TiO₂ and ZnO, 2.5 eV. Three changes of channel on silica were 0.95 eV off, against 0.57. Six conduction edges by internal photoemission were from 0.4 eV too low to 1.4 eV too high. These figures are from before hydrogen was tethered to the anions in the melt. The channel's gap, which the barrier for electrons subtracts, is unchecked, as are the density, the permittivity and the bonds.", "properties": {}}, "caveats": ["By our own rule, a cell is partly crystallised if its cations' strongest Bragg peak is over half a perfect crystal's. Glassy ones have 0.15 to 0.4 of it, and some lie between.", "The hybrid's gaps of these glasses can miss those of real films by about 2 eV either way. Silica's is 9.9 eV against a measured 8.9 (Afanas'ev and Stesmans, 2000)."], "quench_ps": 14.4, "partly_crystallised": false, "density_g_cm3": 2.592, "optical_permittivity_zz": 3.399, "gap_ev": {"r2scan": 3.646, "hse06": 4.871, "dielectric_dependent_pbe0": 6.077, "dielectric_dependent_pbe0_with_vibrations": 5.945}, "cations": {"Si": {"anions_around": 4.0, "median_bond_angstrom": 1.62}, "Ti": {"anions_around": 4.536, "median_bond_angstrom": 1.831}}, "largest_force_left_ev_angstrom": 0.035, "structure_from_learned_potential": {"lattice_angstrom": [[11.965, 0.0, 0.0], [0.0, 11.965, 0.0], [0.0, 0.0, 11.965]], "sites_fractional": [["Ti", 0.6584, 0.9627, 0.0524], ["O", 0.5814, 0.5952, 0.9344], ["Ti", 0.925, 0.6058, 0.1001], ["Ti", 0.7287, 0.6096, 0.8928], ["Si", 0.317, 0.4766, 0.1116], ["O", 0.215, 0.5454, 0.6128], ["O", 0.7841, 0.4051, 0.3207], ["Ti", 0.2091, 0.2964, 0.4113], ["Ti", 0.7093, 0.256, 0.5641], ["O", 0.7777, 0.9042, 0.1075], ["Ti", 0.4852, 0.2678, 0.1759], ["O", 0.8166, 0.6766, 0.414], ["O", 0.8179, 0.9355, 0.5223], ["O", 0.6243, 0.7992, 0.2952], ["O", 0.6245, 0.0051, 0.3818], ["O", 0.3767, 0.3698, 0.167], ["O", 0.781, 0.7519, 0.8816], ["Ti", 0.3914, 0.4027, 0.837], ["O", 0.0612, 0.2362, 0.9623], ["O", 0.2683, 0.3324, 0.8814], ["O", 0.5583, 0.2533, 0.6191], ["Ti", 0.9525, 0.3429, 0.9601], ["O", 0.6953, 0.1045, 0.6063], ["Si", 0.6909, 0.8395, 0.8293], ["Si", 0.0822, 0.8126, 0.0293], ["O", 0.4505, 0.5162, 0.5274], ["Ti", 0.9524, 0.6821, 0.3477], ["O", 0.0199, 0.6898, 0.0226], ["O", 0.0992, 0.8543, 0.9022], ["O", 0.3938, 0.7146, 0.6362], ["O", 0.6122, 0.7556, 0.7553], ["O", 0.1844, 0.4057, 0.314], ["O", 0.0094, 0.5638, 0.2413], ["O", 0.7503, 0.9393, 0.7619], ["Si", 0.8608, 0.4451, 0.7179], ["O", 0.4344, 0.1757, 0.0407], ["O", 0.2276, 0.8962, 0.6929], ["Ti", 0.5413, 0.089, 0.6589], ["Si", 0.6504, 0.4252, 0.3471], ["O", 0.403, 0.9728, 0.3784], ["O", 0.6215, 0.5552, 0.3428], ["O", 0.5235, 0.1052, 0.805], ["Ti", 0.9, 0.8794, 0.207], ["Ti", 0.0769, 0.4304, 0.2057], ["O", 0.625, 0.3711, 0.4723], ["Ti", 0.3365, 0.7401, 0.1241], ["O", 0.3869, 0.396, 0.6824], ["O", 0.9344, 0.4016, 0.8241], ["Ti", 0.0504, 0.1922, 0.6069], ["O", 0.8692, 0.7141, 0.1938], ["O", 0.4558, 0.1742, 0.2906], ["O", 0.9861, 0.8234, 0.3278], ["O", 0.046, 0.6388, 0.4636], ["Ti", 0.8504, 0.2726, 0.2978], ["Ti", 0.6686, 0.6922, 0.3896], ["O", 0.0839, 0.2921, 0.4979], ["O", 0.6012, 0.7341, 0.517], ["O", 0.6816, 0.1098, 0.9938], ["O", 0.7936, 0.344, 0.6518], ["O", 0.9127, 0.1347, 0.6228], ["Ti", 0.3605, 0.5673, 0.6405], ["O", 0.3327, 0.595, 0.1737], ["O", 0.2499, 0.1004, 0.8042], ["O", 0.6133, 0.889, 0.9289], ["Ti", 0.5351, 0.191, 0.9391], ["Ti", 0.8475, 0.9945, 0.6548], ["O", 0.9899, 0.3067, 0.2585], ["O", 0.387, 0.4958, 0.9899], ["O", 0.0656, 0.7079, 0.7001], ["O", 0.7818, 0.2026, 0.1816], ["O", 0.5538, 0.9848, 0.1573], ["Ti", 0.1709, 0.2216, 0.8564], ["O", 0.4128, 0.8202, 0.2179], ["Ti", 0.2719, 0.0374, 0.6681], ["Si", 0.7298, 0.222, 0.0598], ["O", 0.5222, 0.9381, 0.6394], ["Ti", 0.5218, 0.9145, 0.2868], ["O", 0.8505, 0.9994, 0.2973], ["Ti", 0.5271, 0.7884, 0.6337], ["O", 0.5113, 0.3248, 0.8654], ["O", 0.7677, 0.5294, 0.7687], ["O", 0.0955, 0.2592, 0.7341], ["Ti", 0.4674, 0.3665, 0.5479], ["O", 0.95, 0.5006, 0.6337], ["O", 0.4017, 0.719, 0.9838], ["Ti", 0.0681, 0.5933, 0.6019], ["O", 0.1997, 0.7961, 0.0932], ["O", 0.1866, 0.4485, 0.0957], ["O", 0.3587, 0.2995, 0.4673], ["O", 0.3939, 0.0984, 0.5799], ["O", 0.8055, 0.5648, 0.011], ["O", 0.6107, 0.2858, 0.0605], ["O", 0.1564, 0.0856, 0.5871], ["Si", 0.4487, 0.6076, 0.9291], ["O", 0.2345, 0.1557, 0.3627], ["O", 0.9783, 0.9312, 0.7033], ["Ti", 0.376, 0.1139, 0.4057], ["O", 0.8187, 0.2777, 0.9783], ["O", 0.9729, 0.4426, 0.0731], ["O", 0.4055, 0.5668, 0.8041], ["Ti", 0.7633, 0.0332, 0.4144], ["O", 0.5798, 0.3549, 0.2597], ["O", 0.7898, 0.1994, 0.4277], ["Ti", 0.0929, 0.8472, 0.7506], ["O", 0.0072, 0.8993, 0.1024]]}, "structure_after_r2scan": {"lattice_angstrom": [[11.848, -0.06, 0.265], [-0.06, 12.21, -0.226], [0.265, -0.226, 11.776]], "sites_fractional": [["Ti", 0.6592, 0.9617, 0.0544], ["O", 0.5794, 0.5953, 0.9191], ["Ti", 0.9241, 0.607, 0.0975], ["Ti", 0.7305, 0.609, 0.8843], ["Si", 0.3139, 0.4721, 0.125], ["O", 0.2174, 0.5342, 0.5963], ["O", 0.7803, 0.402, 0.3166], ["Ti", 0.2074, 0.3053, 0.4012], ["Ti", 0.7032, 0.26, 0.5573], ["O", 0.7821, 0.9078, 0.1013], ["Ti", 0.4858, 0.2794, 0.1804], ["O", 0.8089, 0.7064, 0.4242], ["O", 0.8326, 0.9439, 0.5254], ["O", 0.6319, 0.7883, 0.2789], ["O", 0.6325, 0.9867, 0.3891], ["O", 0.3608, 0.3641, 0.1807], ["O", 0.7677, 0.7476, 0.8473], ["Ti", 0.3912, 0.397, 0.8475], ["O", 0.0606, 0.2312, 0.9516], ["O", 0.279, 0.3132, 0.9001], ["O", 0.5579, 0.2647, 0.633], ["Ti", 0.9556, 0.3392, 0.9523], ["O", 0.6809, 0.1084, 0.5881], ["Si", 0.6843, 0.8462, 0.8166], ["Si", 0.0946, 0.8029, 0.0318], ["O", 0.4619, 0.5122, 0.5478], ["Ti", 0.9466, 0.6931, 0.3497], ["O", 0.0278, 0.6841, 0.0193], ["O", 0.1299, 0.8391, 0.9043], ["O", 0.3789, 0.7075, 0.6509], ["O", 0.5944, 0.7923, 0.73], ["O", 0.1642, 0.4182, 0.3188], ["O", 0.9945, 0.5653, 0.242], ["O", 0.753, 0.9488, 0.7639], ["Si", 0.868, 0.436, 0.7098], ["O", 0.434, 0.1819, 0.0463], ["O", 0.2308, 0.8868, 0.6741], ["Ti", 0.5329, 0.1039, 0.6517], ["Si", 0.6477, 0.4324, 0.35], ["O", 0.4049, 0.9885, 0.3765], ["O", 0.6312, 0.5609, 0.3707], ["O", 0.5253, 0.1126, 0.8024], ["Ti", 0.901, 0.8785, 0.2036], ["Ti", 0.0665, 0.4343, 0.2048], ["O", 0.6181, 0.3623, 0.4665], ["Ti", 0.3338, 0.7296, 0.1489], ["O", 0.3733, 0.3912, 0.6918], ["O", 0.9387, 0.3902, 0.8129], ["Ti", 0.0723, 0.1796, 0.6061], ["O", 0.8675, 0.719, 0.1933], ["O", 0.48, 0.1875, 0.2964], ["O", 0.991, 0.8266, 0.322], ["O", 0.0431, 0.6473, 0.46], ["Ti", 0.8469, 0.271, 0.2942], ["Ti", 0.6599, 0.7072, 0.3944], ["O", 0.0848, 0.2767, 0.4937], ["O", 0.5583, 0.7777, 0.496], ["O", 0.6761, 0.107, 0.9958], ["O", 0.8003, 0.337, 0.6413], ["O", 0.9333, 0.1236, 0.6465], ["Ti", 0.3544, 0.5611, 0.6522], ["O", 0.3277, 0.5876, 0.1943], ["O", 0.257, 0.0848, 0.7967], ["O", 0.6125, 0.8855, 0.931], ["Ti", 0.536, 0.1953, 0.9398], ["Ti", 0.8715, 0.9857, 0.6644], ["O", 0.9858, 0.3046, 0.2443], ["O", 0.3952, 0.4897, 0.0049], ["O", 0.0767, 0.6938, 0.7034], ["O", 0.7718, 0.1968, 0.1836], ["O", 0.55, 0.9725, 0.1655], ["Ti", 0.1814, 0.2099, 0.8523], ["O", 0.4092, 0.8066, 0.2479], ["Ti", 0.2896, 0.023, 0.6577], ["Si", 0.7292, 0.2173, 0.0594], ["O", 0.4511, 0.9585, 0.648], ["Ti", 0.5243, 0.9051, 0.2967], ["O", 0.8558, 0.9989, 0.2978], ["Ti", 0.4877, 0.8108, 0.6297], ["O", 0.5163, 0.3279, 0.8687], ["O", 0.773, 0.5194, 0.7638], ["O", 0.1267, 0.2582, 0.726], ["Ti", 0.4609, 0.3643, 0.5563], ["O", 0.9571, 0.4933, 0.623], ["O", 0.4043, 0.7102, 0.0055], ["Ti", 0.0728, 0.5894, 0.5908], ["O", 0.2001, 0.7861, 0.1113], ["O", 0.1838, 0.4512, 0.0959], ["O", 0.3507, 0.3174, 0.4641], ["O", 0.3996, 0.1302, 0.5675], ["O", 0.8043, 0.5777, 0.0065], ["O", 0.6145, 0.2888, 0.0616], ["O", 0.1767, 0.0758, 0.5721], ["Si", 0.4453, 0.6019, 0.9386], ["O", 0.244, 0.1718, 0.3423], ["O", 0.9897, 0.9112, 0.7128], ["Ti", 0.3783, 0.1281, 0.4001], ["O", 0.8234, 0.2687, 0.9769], ["O", 0.9686, 0.4454, 0.0641], ["O", 0.3887, 0.5615, 0.8185], ["Ti", 0.7678, 0.0322, 0.4225], ["O", 0.5691, 0.3864, 0.2531], ["O", 0.7943, 0.1981, 0.4262], ["Ti", 0.1083, 0.8319, 0.7515], ["O", 0.0125, 0.894, 0.0957]]}, "run_times": ["r²SCAN and HSE06 on the channel in our DFT code, 2 runs (3 to 12 atoms): 8 to 30 s each on 16 vCPUs (AMD EPYC, Intel Xeon).", "melt and quench of the film with PET-MAD, 16 runs (132 atoms): 990 to 1,675 s each on 4 vCPUs (AMD EPYC, Intel Xeon).", "relaxation of the sheet on the film with PET-MAD and D3, 16 runs (168 atoms): 290 to 605 s each on 4 vCPUs (AMD EPYC, Intel Xeon).", "r²SCAN+rVV10 relaxation of the stack in our DFT code, 16 runs (168 atoms): 79 to 251 s each on 16 vCPUs (AMD EPYC, Intel Xeon).", "melt, quench and vibrations of the glass with PET-MAD, on its energy's gradient, 6 runs (105 atoms): 3,309 to 5,382 s each on 4 vCPUs (AMD EPYC, Intel Xeon).", "r²SCAN relaxation of the glass in our DFT code, 6 runs (105 atoms): 160 to 700 s each on 16 vCPUs (AMD EPYC).", "levels of the glass in our DFT code, once with HSE06 and twice with dielectric-dependent PBE0, 6 runs (105 atoms): 289 to 649 s each on 16 vCPUs (AMD EPYC, Intel Xeon)."]}